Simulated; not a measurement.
{"formula": "TlPb2NpCl8", "space_group": "Pmmm", "property": "band gap", "method": {"name": "HSE06, without phonons or spin–orbit coupling", "program": "dft", "known_error": "We have no test on such magnets, and in our tests on four magnetic dioxides of actinides HSE06 missed the measured gap by 0.3 eV on average."}, "notes": ["The least direct gap is taken within one spin.", "Spin–orbit coupling, which is left out, splits a partly filled f shell, and may change this gap markedly.", "Coordinates of k are in the reciprocal axes of the conventional cell.", "The remaining notes are on the crystal's structure and ground state.", "A partly filled 5f shell has several states in r²SCAN, and a calculation can end in one that is up to 0.1 eV per atom above the lowest, with another gap and another ranking of the magnetic orders.", "The ground state's moments on neptunium are the spins alone, without the orbital moments that spin–orbit coupling brings. The real moments on neptunium, and their order, may be quite different, or they may vanish.", "r²SCAN puts the filled 5f levels of neptunium too high and the empty ones too low, so the real gap may be much wider than r²SCAN's, as it was by 1.5 to 2 eV in our tests of three dioxides.", "r²SCAN+rVV10 can choose the wrong magnetic order, or give one to a crystal that really has none."], "caution": "The crystal's structure or ground state is in some doubt; see the notes after the results.", "values": {"band_gap_eV": 3.17, "gap_type": "indirect", "valence_top_at": "zone-boundary point k = (0, 0, 0.5)", "conduction_bottom_at": "zone-boundary point k = (0, 0.5, 0)", "least_direct_gap_eV": 3.22, "least_direct_gap_at": "zone-boundary point k = (0, 0.5, 0)", "band_gap_with_spin_orbit_eV": null}, "structure": {"cell": {"a": 4.963, "b": 7.075, "c": 9.734}, "sites": [["Tl", "1a", 0, 0, 0], ["Pb", "2t", 0.5, 0.5, 0.239], ["Np", "1c", 0, 0, 0.5], ["Cl", "2o", 0.5, 0.2677, 0], ["Cl", "2p", 0.5, 0.2248, 0.5], ["Cl", "4u", 0, 0.2544, 0.2744]], "relaxed_in": "r²SCAN+rVV10", "starting_structure": "a calculated one from the Alexandria database"}, "ground_state": {"method": "r²SCAN+rVV10", "program": "dft", "energy_above_hull_meV_per_atom": 57, "band_gap_eV": 1.93, "band_gap_with_spin_orbit_eV": 1.15, "magnetic_order": "ferromagnetic", "kind_of_order_is_decided_in_this_method": false}, "notes_on_the_results": {"notes": ["Both edges belong to the majority spin.", "HSE06 with spin–orbit coupling isn't set up here for magnets. The change that the coupling makes in r²SCAN+rVV10 would leave a gap of 2.39 eV, but what it does to this partly filled shell there needn't hold in HSE06.", "The remaining notes are on the crystal's structure and ground state.", "The crystal's relaxation moved far from the starting structure.", "The crystal's relaxation began in space group P2/m with 12 atoms in the primitive cell, and ended within 0.03 Å of the higher symmetry of space group Pmmm.", "The magnetic order is undecided, since the lowest states are too close to rank with confidence.", "A run with spin–orbit coupling can settle in several states, so it was started both afresh and from the saved density of a run without the coupling. The start from the density gives the values with the coupling, since it ended 45 meV per Np atom below the fresh start, which had a gap of 1.21 eV. These starts can't rule out a still lower state. Each run that read the density was on the DFT code, and its time includes a repeat of the run that saved it."]}, "run_times": {"this_property": ["HSE06 single point with band energies, 2 runs (12 atoms, 24 k-points, bands at 6 k-points, spin-polarised): 2.2 to 4.7 min each on 16 vCPUs.", "PBEsol+U single point, 2 runs (12 atoms, 12 k-points, spin-polarised): 10 to 21 s each on 4 vCPUs (Intel Xeon).", "PBEsol+U search for the lowest filling of the orbitals (12 atoms, 12 k-points, spin-polarised, light settings): 2.4 min on 4 vCPUs (Intel Xeon).", "Together these used 2.0 vCPU-hours."]}}